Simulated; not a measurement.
{"film": "amorphous In–Ga–Zn oxide (In:Ga:Zn = 1:1:2)", "defect": "an added O₂ molecule", "series": "O₂ molecules in amorphous In–Ga–Zn oxide (In:Ga:Zn = 1:1:2), from site to site", "method": "Plane-wave PAW DFT in our DFT code, at the one k-point (¼, ¼, ¼) and at the film's own fixed lattice. r²SCAN found the structures, with the middle of a smooth cutoff at 330 eV in the searches and then at 540 eV. HSE06, DD-PBE0 and HISS are single points at those structures, at 510 eV. DD-PBE0 has 1/ε∞ = 0.28 of exact exchange, by the film's calculated ε∞, and HISS is a double range-separated hybrid. An even number of electrons was relaxed without spin, and then tested for a lower magnetic state in r²SCAN, but not in the hybrids. \"HSE06, relaxed\" is no single point, but has each structure converged again in HSE06. At each charge DFT relaxed starting structures about the site. Where a first round of those gave a form of the wanted sort, with an even number of electrons, a learned potential proposed more. The lowest form of that sort was taken, which needn't be the lowest in the cell. Where hops were searched, it then settled, step by step, into any lower minimum that it reaches with its charge kept, either over less than 0.2 eV or, if that minimum is no hop away, by a way no higher than its lowest hop. The film wasn't annealed about it. The two added O stay bonded: as a molecule at 0, a superoxide at −1 and a peroxide at −2. Unlike other even forms, the molecule was relaxed with spin, as a triplet, and has to keep at least 1.4 of its spin of 2 on its own atoms. Two separate added O may lie lower, and so may the charge −4, as two oxide ions. The first starts lay within about 3.5 Å of the chosen O, and were followed wherever they relaxed to. No dispersion correction was added, which would lower a molecule's energy in the film. Its turning and rattling are treated as harmonic vibrations, which is crude in a wide void. A formation energy has the Fermi level at the same method's conduction edge, counts O from ½O₂ at rest, and has Kumagai and Oba's correction for a charge's images. A level (q/q′) is the Fermi level at which those charges' lowest forms tie. Unless they say otherwise, levels are counted from the same method's conduction edge in the perfect cell, with its atoms at rest, so a positive one is in the band. The valence edge is that cell's highest filled level, and a level under it means that the holes would rather be in the band. Two charges' forms may lie at different places, and what is calculated from both then includes the energy of that move. The edges are from a 2×2×2 mesh through Γ. Electrons that spread over more than a quarter of the atoms are the band's, and give no value. Atoms' charges and spins, lengths and harmonic wavenumbers are r²SCAN's, the last with all but the defect's own atoms held. A free energy adds the ideal gases, those atoms' modes and an O₂'s spin states, less the chosen O's three modes for each O of the film that those atoms include or replace, and no other change in the film's vibrations or edges. To see whether the glass itself had relaxed, each of r²SCAN's forms was undone and relaxed, which can miss a gain. A form one hop away wasn't, and may include one. It's the end of a hop that was recorded, and others may end lower. In, Ga and Zn count as bonded to O, F or N within 2.65, 2.35 and 2.5 Å, and to Cl within 0.35 more. Two anions are bonded within 2.1 Å, or 2.3 with Cl. A metal's count of O leaves out an added O₂. Its bond to O is broken or made if it passes that length by 0.15 Å on both sides. Coordinates are in Å from the middle of the defect's anions, or from the O that has most of a lone hole, as are a form's distances to the chosen site and to other forms. The film's change leaves out any atom that is added or taken out, with its bonds.", "film's_making": "The film is modelled by 8 cubic, periodic and stoichiometric cells of 162 atoms, with no surface and no hydrogen of their own. A learned potential cooled each from a melt, at 30 K/ps from 1,900 to 700 K, at no pressure. Most compositions were cooled more slowly, but those like this one then tend to crystallise. r²SCAN relaxed the cells to zero pressure, though a cube keeps a shear stress of about 1 GPa, and aged them: it put a vacancy (neutral, and +2) or a proton at each O, or a hydride beside each metal atom, relaxed, undid that and relaxed again, and kept any form that was over 0.04 eV lower with no O–O or metal–metal bond. A wider search can still find lower ones. A sputtered or ALD film isn't made so, and its structure may differ.", "known_errors": "At 30 sites of ten such defects in three compositions, r²SCAN's search was repeated with up to twice the starts and other random shakes. Of their 55 forms, 51 kept their energy within 0.05 eV. The other four differed by 0.3 to 0.5 eV (20 to 35% of r²SCAN's mean gap), two each way, so a search can miss a lower form. In cells four times as large, relaxed again in r²SCAN at the lower cutoff and with no new search, 55 formation energies moved by 0.13 eV, and 39 levels by 0.12 (root mean squares; both about 9% of that gap). Those of charged added O, of two holes and of two trapped electrons moved by up to 0.5. At the same structures, 16 r²SCAN levels differed in VASP by 0.04 eV, and 47 formation energies by 0.08 (root mean squares; 3 and 6% of that gap). From each method's conduction edge, 27 two-electron levels of added O, and of N, F or Cl in an O's place, lay on average 0.60 eV higher in r²SCAN than in the RPA with G₀W₀'s edge, and 0.42 higher in HSE06 (20 and 14% of G₀W₀'s gap). DD-PBE0's and HISS's differed from the RPA's by 2 and 4% of it (root mean squares).", "lab_check": "No energy or level of this defect in an amorphous film was compared with a measurement, so those and their trends with composition are unchecked. We found no sound measured energy of a peroxide of In, Ga or Zn. In crystals, the enthalpies of making Li₂O₂, SrO₂ and BaO₂ from their metals' oxides and O₂ were compared with measured ones, at 298 K and with r²SCAN's harmonic modes. HSE06's were too high by 0.29 eV for each added O (a root mean square; 49% of their size), which misses our bar of 0.2 eV, DD-PBE0's by 49%, HISS's by 41% and r²SCAN's by 27%. HSE06's changes between metals were off by 17% of the measured changes, within our bar of 50%. HSE06's gap of amorphous InGaZnO₄ is 21% under measured ones, and DD-PBE0's and HISS's are 8 to 9% over.", "cell": {"atoms": "In18 Ga18 Zn36 O90", "side_Å": 12.91, "film's_density_g/cm³": 5.67}, "site": "cell 7, site 97, an O that was chosen beside its cell's widest void", "cell's_gap_eV": {"r²SCAN": 1.4, "HSE06": 2.58, "DD-PBE0": 3.57, "HISS": 3.47, "HSE06, relaxed": 2.64}, "calculated_static_permittivity_in_the_correction": 11.5, "charges": [{"charge": "0", "starting_structures": "28", "it_is": "a triplet O₂ molecule", "bonds": ["O–O at 1.207 Å"], "its_anions": [{"atom": "O", "its_metals_(and_how_many_O_each_has)": "none", "Bader_charge_e": -0.08, "spin": 0.91}, {"atom": "O", "its_metals_(and_how_many_O_each_has)": "none", "Bader_charge_e": 0.01, "spin": 0.97}], "from_the_chosen_site_Å": 3.27, "film's_change": {"furthest_move": "O by 0.62 Å", "move_over_0.5_Å": "1 O"}, "atoms_within_3.5_Å_xyz": "O 0.33 -0.49 0.12; O -0.33 0.49 -0.12; O -1.31 -0.72 2.23; O 2.54 0.93 -0.50; O 0.20 0.07 -2.78; Zn 0.59 -0.82 2.68; O -1.91 -1.85 -1.55; Zn 1.90 0.94 -2.29; Zn -1.28 -2.49 1.40; Ga -1.76 -0.43 -2.60; O -0.65 3.24 0.37; O 0.91 -2.77 -1.67", "its_own_atoms'_wavenumbers_cm⁻¹": [1576, 200, 172, 126, 109, 83], "formation_energy_eV": {"r²SCAN": 0.38, "HSE06": 0.74, "DD-PBE0": 0.72, "HISS": 0.64, "HSE06, relaxed": 0.74}, "to_add_for_a_free_energy_eV": {"against": "0.2 bar of O₂", "100 °C": 0.61, "250 °C": 0.83}}, {"charge": "−1", "starting_structures": "14", "it_is": "a superoxide ion", "bonds": ["O–O at 1.333 Å"], "its_anions": [{"atom": "O", "its_metals_(and_how_many_O_each_has)": "Zn at 2.07 Å (3 O)", "Bader_charge_e": -0.34, "spin": 0.51}, {"atom": "O", "its_metals_(and_how_many_O_each_has)": "Zn at 2.07 Å (3 O), Zn at 2.14 Å (4 O)", "Bader_charge_e": -0.45, "spin": 0.41}], "from_the_chosen_site_Å": 3.62, "film's_change": {"furthest_move": "Zn by 2.13 Å", "move_over_0.5_Å": "2 Zn and 2 O", "bonds_broken": "4 Zn–O", "bonds_made": "1 Ga–O and 4 Zn–O"}, "its_own_atoms'_wavenumbers_cm⁻¹": [1140, 439, 332, 212, 174, 147], "formation_energy_eV": {"r²SCAN": -0.27, "HSE06": -0.04, "DD-PBE0": -0.43, "HISS": -0.31, "HSE06, relaxed": -0.08}, "of_which_the_images'_correction_in_r²SCAN_eV": 0.05, "to_add_for_a_free_energy_eV": {"against": "0.2 bar of O₂", "100 °C": 0.7}}, {"charge": "−2", "starting_structures": "58", "it_is": "a peroxide ion", "bonds": ["O–O at 1.495 Å"], "its_anions": [{"atom": "O", "its_metals_(and_how_many_O_each_has)": "Zn at 1.96 Å (3 O), In at 2.40 Å (5 O)", "Bader_charge_e": -0.68}, {"atom": "O", "its_metals_(and_how_many_O_each_has)": "Zn at 1.90 Å (2 O), Zn at 2.04 Å (3 O)", "Bader_charge_e": -0.71}], "from_the_chosen_site_Å": 3.47, "film's_change": {"furthest_move": "Zn by 2.11 Å", "move_over_0.5_Å": "3 Zn and 2 O", "bonds_broken": "5 Zn–O", "bonds_made": "1 Ga–O and 3 Zn–O"}, "its_own_atoms'_wavenumbers_cm⁻¹": [853, 554, 442, 274, 228, 219], "formation_energy_eV": {"r²SCAN": -1.08, "HSE06": -1.13, "DD-PBE0": -1.96, "HISS": -1.94, "HSE06, relaxed": -1.2}, "of_which_the_images'_correction_in_r²SCAN_eV": 0.33, "to_add_for_a_free_energy_eV": {"against": "0.2 bar of O₂", "100 °C": 0.76}}], "between_the_charges'_forms_in_r²SCAN_Å": {"0 and −1": 0.9, "0 and −2": 1.1, "−1 and −2": 0.4}, "levels_from_the_conduction_edge_eV": {"(0/−2)": {"r²SCAN": -0.73, "HSE06": -0.94, "DD-PBE0": -1.34, "HISS": -1.29, "HSE06, relaxed": -0.97}, "(0/−1)": {"r²SCAN": -0.65, "HSE06": -0.78, "DD-PBE0": -1.14, "HISS": -0.95, "HSE06, relaxed": -0.81}, "(−1/−2)": {"r²SCAN": -0.8, "HSE06": -1.09, "DD-PBE0": -1.53, "HISS": -1.63, "HSE06, relaxed": -1.12}}, "correlation_energy_U,_the_second_electron's_level_less_the_first's_eV": {"r²SCAN": -0.15, "HSE06": -0.3, "DD-PBE0": -0.39, "HISS": -0.68, "HSE06, relaxed": -0.31}, "stablest_of_these_charges_at_the_conduction_edge,_before_any_hop": {"r²SCAN": "−2", "HSE06": "−2", "DD-PBE0": "−2", "HISS": "−2", "HSE06, relaxed": "−2"}, "those_methods_agree_on_it": true, "notes": ["At charge −1, the film doesn't go back once the defect is undone, but in r²SCAN stays 0.18 eV over where it began.", "At charge −2, the film doesn't go back once the defect is undone, but in r²SCAN stays 0.13 eV over where it began."], "note_on_the_runs": "A run of rough relaxations has up to four, with the time of all and the steps of the longest.", "run_times": ["rough r²SCAN relaxations of a search, in our DFT code, 8 runs (162 to 164 atoms): 50 to 864 s each on 8 vCPUs (AMD EPYC, Intel Xeon).", "rough r²SCAN relaxations of a search, in our DFT code, 35 runs (162 to 164 atoms): 97 to 2,487 s each on 4 vCPUs (AMD EPYC, Intel Xeon).", "relaxations with a learned potential, and not DFT, 2 runs (164 atoms): 6 s each on one shared H100.", "r²SCAN relaxation and single point, in our DFT code (164 atoms): 311 s on 16 vCPUs (Intel Xeon).", "single points in HSE06, DD-PBE0, HISS, with the search for lower states, in our DFT code, 3 runs (164 atoms): 57 to 146 s each on one H100.", "HSE06 relaxation and single point, in our DFT code, 3 runs (164 atoms): 24 to 65 s each on one H100.", "r²SCAN force constants by finite differences, in our DFT code, 4 runs (162 to 164 atoms): 581 to 1,048 s each on 8 vCPUs (AMD EPYC, Intel Xeon).", "r²SCAN relaxation and single point, in our DFT code, 4 runs (162 to 164 atoms): 301 to 689 s each on 8 vCPUs (Intel Xeon).", "the molecule O₂ in each method, in our DFT code (2 atoms): 54 s on one H200.", "r²SCAN relaxation and single point, in our DFT code (162 atoms): 19 s on one H200.", "single points in HSE06, DD-PBE0, HISS, with the search for lower states, in our DFT code (162 atoms): 43 s on one H200.", "HSE06 relaxation and single point, in our DFT code (162 atoms): 20 s on one H200.", "single points in r²SCAN, HSE06, DD-PBE0, HISS, with the search for lower states, in our DFT code (162 atoms): 115 s on one H200.", "single points in HSE06, with the search for lower states, in our DFT code (162 atoms): 37 s on one H200."]}